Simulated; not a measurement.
{"formula": "Sr2FeRuO6", "space_group": "C2/m", "property": "band gap", "method": {"name": "HSE06, without phonons or spin–orbit coupling", "program": "dft", "known_error": "In our tests on 44 magnetic insulators of 3d metals, HSE06 missed the measured gap, mostly an edge of absorption, by 0.7 eV on average, and was usually too wide."}, "notes": ["Whether the gap is direct is judged in the zone of the magnetic cell, which is twice as large as the crystal's primitive cell and folds its bands.", "An atomic sphere holds only a third to three quarters of a 4d or 5d ion's spin.", "The remaining notes are on the crystal's structure and ground state.", "r²SCAN+U can choose the wrong magnetic order, or give one to a crystal that really has none."], "caution": "Some of these results are doubtful; see the notes after them.", "values": {"band_gap_eV": 2.37, "gap_type": "indirect", "least_direct_gap_eV": 2.41, "sizes_of_the_largest_moments_within_atomic_spheres_μB": {"Fe": 3.98, "Ru": 1.62, "O": 0.19}}, "structure": {"cell": {"a": 9.604, "b": 5.537, "c": 5.577, "beta": 125.46}, "sites": [["Sr", "4i", 0.2498, 0, 0.7485], ["Fe", "2a", 0, 0, 0], ["Ru", "2d", 0, 0.5, 0.5], ["O", "4i", 0.2532, 0, 0.2094], ["O", "8j", 0.0226, 0.2526, 0.2765]], "relaxed_in": "r²SCAN+U (U = 2.5 eV on Fe)", "starting_structure": "a calculated one from the Alexandria database"}, "ground_state": {"method": "r²SCAN+U", "program": "dft", "energy_above_hull_meV_per_atom": 0, "band_gap_eV": 1.16, "magnetic_order": "antiferromagnetic"}, "notes_on_the_results": {"notes": ["HSE06 can hold up moments and open a false gap in a compound of a 4d or 5d metal that is really a metal, as many ruthenates and molybdates are.", "The remaining notes are on the crystal's structure and ground state.", "In its magnetic order, a distortion strains the crystal by up to 0.2% and shifts atoms by up to 0.06 Å, which is averaged out in the structure that is given.", "The ground state leaves out spin–orbit coupling, which is strong on Ru, and can change or remove the moments, and with them the order and any gap."]}, "run_times": {"this_property": ["HSE06 single point (20 atoms, 32 k-points, spin-polarised): 62 s on 16 vCPUs (AMD EPYC)."]}}